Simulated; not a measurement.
{"formula": "MgTiIn", "space_group": "Pmmn", "property": "magnetic ground state among collinear orders", "method": {"name": "r²SCAN", "program": "dft", "known_error": "On metals with no moment on V to Ni or in an f shell in our tests, it told rightly whether a magnet has a net moment or is an antiferromagnet in 4 of 7, gave moments to 7 of 18 that have no magnetic order, and made weak magnets' moments several times too large. Its competing phases and elements may have used any of our builds. Put on one zero, their energies agreed within 0.13 meV per atom in nine of ten, but about one magnetic run in fifty ended in another state."}, "notes": ["The moments are spins alone, and a site's is that within a sphere whose radius is about 0.4 of its atom's shortest bond."], "caution": "Some of these results are doubtful; see the notes after them.", "values": {"magnetic_order": "antiferromagnetic", "kind_of_order_is_decided_in_this_method": true, "net_moment_μB_per_formula_unit": 0.0, "site_moments_μB": {"Ti": [0.74, -0.74]}, "list_of_orders": [{"order": "the ground state's order (spins opposed in half of the Ti–Ti pairs at 2.87 Å and all at 3.78 Å)", "energy_meV_per_magnetic_atom": -25}, {"order": "spins opposed in half of the Ti–Ti pairs at 2.87 Å and none at 3.78 Å (0.5 μB on Ti)", "energy_meV_per_magnetic_atom": -15.9}, {"order": "no moments", "energy_meV_per_magnetic_atom": 0}]}, "structure": {"origin_choice": 2, "cell": {"a": 3.3, "b": 3.783, "c": 9.723}, "sites": [["Mg", "2a", 0.25, 0.25, 0.0929], ["Ti", "2a", 0.25, 0.25, 0.4287], ["In", "2a", 0.25, 0.25, 0.7355]], "relaxed_in": "r²SCAN", "starting_structure": "a calculated one from the Alexandria database"}, "ground_state": {"method": "r²SCAN", "program": "dft", "energy_above_hull_meV_per_atom": 55}, "notes_on_the_results": {"notes": ["By their coarse meshes of k-points, the list's energies can be several meV off.", "Spins are opposed in half of the Ti–Ti pairs at 2.87 Å and in all at 3.30 Å. The spins form alternating (110) layers, 2.5 Å apart. Only some starts reach its moments, and DFT often gives such a metal moments that the real one lacks, so this one's may not be real.", "This is the lowest state found from 17 collinear starts. The list's distances and energies, per Ti, are from rougher runs with fewer k-points, on one structure close to the final one. With the two compared states relaxed and with the full k-points, this state lies 16.9 meV per Ti below the state without moments.", "In its magnetic order, a distortion strains the crystal by up to 0.9%, which is averaged out in the structure that is given."]}}